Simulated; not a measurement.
{"formula": "K2HgMnCl6", "space_group": "P-1", "property": "effective masses", "method": {"name": "r²SCAN+U+rVV10 without spin–orbit coupling or phonons, as the bare bands' conductivity masses, averaged over each edge's carriers at 300 K", "program": "The DFT code and BoltzTraP2 26.3.1", "known_error": "We have no test on magnets, whose masses depend strongly on the functional and the U."}, "notes": ["A carrier's mass is the harmonic mean over directions.", "The distance to the next band is the least at one k-point, among the states within 0.1 eV of the edge.", "The moments are held in their order, which a real crystal may have lost at 300 K. Another order, even of nearly the same energy, can halve or double a heavy mass.", "Values are capped at 50 mₑ. A heavier mass is only rough, and the interpolation's noise can make it far too light.", "These masses can depend strongly on the U, and with the same U two codes differed by a quarter in one of our tests. Real carriers in such a crystal may hop as small polarons, which are left out.", "The remaining notes are on the crystal's structure and ground state.", "In our tests on five chlorides and bromides, the gap in r²SCAN with a U was up to 1.5 eV too narrow.", "r²SCAN+U+rVV10 can choose the wrong magnetic order, or give one to a crystal that really has none."], "values": {"electron_mass_mₑ": 0.51, "electron_masses_by_direction_mₑ": {"at 20° from the normal to the ac plane": 0.46, "at 9° from [101]": 0.52, "at 19° from [1−1−1]": 0.56}, "electron_density_of_states_mass_mₑ": 0.49, "effective_density_of_conduction_states_at_300_K_per_cm3": 8.7e+18, "distance_to_the_next_conduction_band_of_its_spin_eV": 0.77, "hole_mass_mₑ": 0.71, "hole_masses_by_direction_mₑ": {"at 20° from the normal to the ac plane": 0.42, "at 20° from [10−1]": 0.53, "along [101]": "over 50"}, "hole_density_of_states_mass_mₑ": 1.6, "effective_density_of_valence_states_at_300_K_per_cm3": 5e+19, "distance_to_the_next_valence_band_of_its_spin_eV": 0.49}, "structure": {"cell": {"a": 6.996, "b": 7.189, "c": 7.052, "alpha": 118.73, "beta": 90.27, "gamma": 119.07}, "sites": [["K", "2i", 0.2556, 0.499, 0.7389], ["Hg", "1a", 0, 0, 0], ["Mn", "1f", 0.5, 0, 0.5], ["Cl", "2i", 0.1916, 0.0023, 0.6793], ["Cl", "2i", 0.3037, 0.9654, 0.173], ["Cl", "2i", 0.2767, 0.5185, 0.2841]], "relaxed_in": "r²SCAN+U+rVV10 (U = 1.7 eV on Mn)", "starting_structure": "a calculated one from the Alexandria database"}, "ground_state": {"method": "r²SCAN+U+rVV10", "program": "dft", "energy_above_hull_meV_per_atom": 31, "magnetic_order": "antiferromagnetic"}, "notes_on_the_results": {"notes": ["Holes: 0.42 mₑ at 20° from the normal to the ac plane, 0.53 at 20° from [10−1] and 10000 along [101], with a harmonic mean of 0.71. Their density-of-states mass, with all bands and valleys, is 1.58 mₑ. At the edge's own wavevector, the next band of its spin lies 0.76 eV lower. Among the states within 0.1 eV of the edge, that vertical distance falls to about 0.49 eV.", "The magnetic cell is twice as large as the crystal's primitive cell. That folds the bands, so the next band can be the same one, brought from another wavevector."]}, "run_times": {"this_property": ["r²SCAN+U+rVV10 single point with band energies, 7 runs (20 atoms, 90 k-points, spin-polarised): from 23 s (bands at 1 k-point) to 1.9 min (bands at 320 k-points) on 16 vCPUs (Intel Xeon), summing to 7.8 min.", "BoltzTraP2, band interpolation and Boltzmann transport (20 atoms, 4 bands, 682 irreducible k-points): 19 s on 4 vCPUs (AMD EPYC).", "Together these used 2.1 vCPU-hours."]}}